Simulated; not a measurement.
{"material": "amorphous Hf₃₁Y₂₆Al₂₄La₁₉ oxide", "family": "amorphous high-κ oxides", "design": {"base": "Hf", "second": "La", "second_percent": 19, "third": "Al", "third_percent": 24, "fourth": "Y", "fourth_percent": 26, "nitrogen": 0}, "nominal_atomic_percent": {"Al": 9.04, "Hf": 11.68, "La": 7.16, "O": 62.34, "Y": 9.79}, "method": "One cell of this glass, which learned potentials quenched from the melt and DFT then relaxed. One cell's values scatter about the glass's. Springs kept the hot anions from pairing. So fast a quench leaves more disorder than a real glass has, and the composition may really crystallise or unmix. VASP then calculated the cells in r²SCAN+rVV10 at one k-point, without spin. A cell counts as relaxed if no force is over 0.15 eV/Å. A learned potential proposes how the ions follow a strain or a field, and directions in which it slides are pinned. That can leave one cell's modulus a fifth too high. The moduli are Voigt's averages, an upper bound. Neighbours are counted within 1.32 times the cation's usual distance to its three nearest anions, and their means are over the cations. The mean bond length averages each kind of bond's median. The formation energy is from the elements' crystals and molecules, whose runs had their own cutoff and k-meshes, with no correction. The electrons' responses are plain r²SCAN's. The spectrum is of independent electrons on a finer mesh, with the empty bands raised by HSE06's shift. Tauc's line is fitted where α is 30,000 to 200,000 per cm, and no gap is given where it ends well below the cells' lowest transitions. The index is at 633 nm, from ε∞ in a finite field, with that spectrum's dispersion.", "check_against_measurements": {"summary": "Against measurements on dense films and bulk glasses of oxides and oxynitrides, this method's mean error, and its root-mean-square error in a change, were: density 1% low and 5% (45 cases); Young's modulus 18% low and 21% (29 cases); index 1% high and 3% (34 cases); dielectric constant κ 3% low and 37% (76 cases); Tauc gap 13% low and 23% (31 cases, and 1 with no value). Over amorphous materials of all sorts, they were 1% high and 2% for 50 bond lengths, and 1% high and 13% for 53 coordination numbers. No formation energy or thermal conductivity was compared.", "properties": {"density": {"bar": "met", "least_change_taken_as_resolved": "12%"}, "Young's modulus": {"bar": "missed, with an error in a change of 21% (23% among films), against a bar of 11% and 64% for predicting no change", "least_change_taken_as_resolved": "26%"}, "refractive index": {"bar": "missed, with an error in a change of 4.1% among films, against a bar of 3.5% and 19% for predicting no change", "least_change_taken_as_resolved": "7%"}, "dielectric constant κ": {"bar": "missed, with an error in a change of 37% (45% among films), against a bar of 15% and 90% for predicting no change", "least_change_taken_as_resolved": "57%"}, "Tauc gap": {"bar": "missed, with an error in a change of 23%, against a bar of 9% and 39% for predicting no change", "least_change_taken_as_resolved": "26%"}, "mean bond length": {"bar": "missed, with an error in a change of 2.7% among films, against a bar of 2% and 22% for predicting no change", "least_change_taken_as_resolved": "4%"}, "mean coordination number": {"bar": "missed, with an error in a change of 13% (15% among films), against a bar of 10% and 69% for predicting no change", "least_change_taken_as_resolved": "17%"}}}, "atoms_in_the_cell": {"Al": 9, "Hf": 12, "La": 7, "O": 63, "Y": 10}, "density_g_per_cm3": 6.52, "youngs_modulus_gpa": 139.124, "mean_coordination": 6.079, "mean_bond_length_angstrom": 2.189, "formation_energy_ev_per_atom": -3.67, "static_dielectric_constant": 17.57, "refractive_index": 1.981, "tauc_gap_ev": 5.456, "bulk_modulus_gpa": 113.439, "shear_modulus_gpa": 53.691, "electronic_dielectric_constant": 3.822, "hse06_gap_between_levels_at_gamma_ev": 4.966, "failures": [], "structure_from_the_learned_potential": {"cubic_cell_side_angstrom": 11.037, "positions_angstrom": {"Al": [[6.838, 8.72, 1.812], [2.322, 9.281, 10.503], [7.697, 7.49, 9.701], [9.085, 8.746, 4.066], [1.601, 0.536, 7.583], [9.469, 1.631, 8.032], [10.43, 2.222, 2.967], [2.862, 5.862, 4.392], [3.775, 3.919, 6.957]], "Hf": [[10.279, 5.597, 3.664], [6.679, 6.059, 3.196], [4.1, 1.612, 9.766], [6.001, 1.71, 6.97], [4.8, 7.436, 11.016], [7.446, 10.473, 10.653], [5.109, 3.322, 4.062], [3.298, 3.836, 1.216], [5.494, 6.442, 6.221], [1.016, 7.852, 5.387], [9.342, 6.755, 7.009], [1.14, 10.053, 2.992]], "La": [[10.574, 9.221, 8.753], [9.909, 4.386, 10.933], [2.327, 6.193, 8.822], [1.769, 6.71, 1.367], [0.703, 1.357, 10.772], [4.356, 10.863, 1.475], [9.998, 8.691, 0.996]], "O": [[1.213, 1.704, 6.156], [5.843, 10.889, 5.668], [7.843, 10.293, 1.594], [0.967, 7.933, 10.414], [1.502, 4.245, 0.433], [5.253, 8.433, 6.808], [2.121, 4.325, 7.446], [2.975, 1.873, 0.544], [4.521, 5.466, 7.749], [0.704, 9.802, 5.189], [9.748, 2.45, 6.489], [4.234, 2.455, 5.865], [2.259, 1.596, 8.885], [6.198, 6.616, 9.726], [10.019, 7.402, 4.784], [7.098, 3.393, 7.409], [1.697, 10.011, 8.812], [1.2, 10.229, 0.941], [5.881, 7.119, 1.666], [5.717, 4.397, 2.391], [3.916, 4.844, 5.326], [8.431, 10.069, 4.986], [3.07, 10.485, 3.52], [7.716, 4.137, 10.704], [5.517, 7.242, 4.372], [10.873, 3.666, 3.879], [3.271, 8.546, 0.898], [7.985, 7.839, 3.026], [9.76, 5.112, 5.942], [10.764, 0.344, 7.738], [5.271, 0.438, 8.391], [10.217, 2.493, 1.262], [6.366, 4.899, 4.939], [6.226, 1.033, 10.854], [1.118, 5.744, 4.744], [1.309, 8.059, 3.256], [4.862, 3.386, 10.849], [5.847, 9.303, 0.279], [3.592, 10.663, 10.288], [7.472, 9.134, 9.052], [9.291, 8.73, 6.957], [10.092, 2.564, 9.394], [3.333, 2.837, 3.161], [0.627, 1.0, 3.481], [3.613, 5.796, 11.009], [2.918, 10.795, 6.53], [5.693, 1.69, 2.652], [5.773, 9.677, 3.023], [8.055, 7.992, 0.301], [3.109, 5.461, 2.712], [4.667, 2.928, 8.246], [8.426, 4.951, 3.357], [3.543, 8.056, 9.404], [9.528, 10.526, 10.463], [10.492, 6.159, 1.773], [7.365, 6.668, 6.83], [7.939, 0.733, 7.629], [10.16, 9.676, 3.021], [3.012, 7.443, 5.328], [0.509, 7.193, 7.265], [9.165, 6.681, 9.049], [9.014, 1.66, 3.866], [6.601, 2.219, 4.996]], "Y": [[7.108, 0.374, 3.757], [0.498, 3.785, 6.121], [2.716, 1.251, 4.744], [10.276, 0.457, 5.4], [3.977, 9.779, 8.12], [6.631, 2.849, 1.021], [4.523, 9.222, 4.766], [6.133, 4.456, 9.131], [8.228, 3.591, 5.355], [7.282, 9.681, 6.937]]}}, "structure_relaxed_by_dft": {"cubic_cell_side_angstrom": 11.02, "positions_angstrom": {"Al": [[6.825, 8.707, 1.803], [2.302, 9.26, 10.493], [7.698, 7.471, 9.697], [9.064, 8.729, 4.081], [1.6, 0.522, 7.559], [9.451, 1.635, 8.01], [10.426, 2.222, 2.941], [2.855, 5.855, 4.393], [3.762, 3.907, 6.958]], "Hf": [[10.257, 5.589, 3.662], [6.646, 6.056, 3.19], [4.116, 1.605, 9.746], [5.988, 1.705, 6.956], [4.805, 7.445, 10.981], [7.441, 10.467, 10.62], [5.096, 3.31, 4.051], [3.321, 3.864, 1.187], [5.458, 6.426, 6.219], [1.01, 7.834, 5.397], [9.321, 6.734, 7.002], [1.138, 10.044, 3.006]], "La": [[10.546, 9.196, 8.732], [9.939, 4.406, 10.887], [2.286, 6.086, 8.902], [1.785, 6.722, 1.383], [0.707, 1.312, 10.7], [4.338, 10.863, 1.478], [9.974, 8.681, 1.018]], "O": [[1.209, 1.69, 6.148], [5.817, 10.886, 5.652], [7.832, 10.281, 1.583], [0.926, 7.94, 10.432], [1.541, 4.352, 0.318], [5.257, 8.416, 6.802], [2.104, 4.295, 7.455], [2.967, 1.903, 0.519], [4.505, 5.435, 7.747], [0.708, 9.791, 5.197], [9.726, 2.434, 6.457], [4.225, 2.454, 5.863], [2.289, 1.582, 8.842], [6.19, 6.624, 9.683], [9.996, 7.384, 4.792], [7.094, 3.387, 7.394], [1.676, 10.013, 8.82], [1.213, 10.214, 0.956], [5.873, 7.112, 1.653], [5.676, 4.394, 2.371], [3.886, 4.826, 5.33], [8.406, 10.06, 4.987], [3.068, 10.467, 3.518], [7.723, 4.148, 10.696], [5.466, 7.217, 4.359], [10.861, 3.665, 3.857], [3.275, 8.535, 0.898], [7.952, 7.837, 3.044], [9.755, 5.095, 5.934], [10.748, 0.349, 7.732], [5.281, 0.409, 8.376], [10.267, 2.505, 1.232], [6.322, 4.882, 4.925], [6.21, 1.042, 10.833], [1.112, 5.741, 4.742], [1.301, 8.045, 3.266], [4.884, 3.379, 10.824], [5.841, 9.298, 0.259], [3.584, 10.641, 10.276], [7.495, 9.112, 9.044], [9.256, 8.707, 6.938], [10.105, 2.587, 9.345], [3.321, 2.823, 3.153], [0.629, 1.001, 3.479], [3.68, 5.774, 0.018], [2.918, 10.757, 6.522], [5.676, 1.692, 2.644], [5.759, 9.657, 3.003], [8.029, 7.979, 0.318], [3.085, 5.429, 2.717], [4.676, 2.914, 8.231], [8.398, 4.954, 3.368], [3.488, 8.019, 9.399], [9.526, 10.532, 10.437], [10.478, 6.154, 1.768], [7.347, 6.604, 6.809], [7.924, 0.736, 7.632], [10.141, 9.662, 3.043], [3.006, 7.43, 5.34], [0.493, 7.165, 7.281], [9.158, 6.658, 9.046], [8.998, 1.663, 3.82], [6.592, 2.211, 4.984]], "Y": [[7.097, 0.372, 3.736], [0.5, 3.767, 6.092], [2.714, 1.252, 4.735], [10.248, 0.455, 5.376], [3.962, 9.743, 8.115], [6.646, 2.851, 1.024], [4.511, 9.215, 4.763], [6.148, 4.459, 9.12], [8.201, 3.599, 5.351], [7.257, 9.677, 6.934]]}}, "run_times": ["melt and quench on the learned potential PET-MAD-S 1.6 (with VASP's single points, to correct its pressure), 6 runs (98 to 101 atoms): 7,845 to 11,096 s each on 4 vCPUs (AMD EPYC, Intel Xeon).", "r²SCAN+rVV10 relaxation in VASP, 6 runs (98 to 101 atoms): 435 to 1,656 s each on 16 vCPUs (AMD EPYC, Intel Xeon).", "r²SCAN response to a field in VASP, 4 runs (98 to 101 atoms): 2,580 to 3,026 s each on 16 vCPUs (AMD EPYC).", "r²SCAN+rVV10 force constants in VASP, 4 runs (98 to 101 atoms): 740 to 1,768 s each on 16 vCPUs (AMD EPYC, Intel Xeon).", "r²SCAN+rVV10 elastic constants in VASP, 6 runs (98 to 101 atoms): 990 to 2,088 s each on 16 vCPUs (AMD EPYC, Intel Xeon).", "HSE06 levels in VASP, 4 runs (98 to 101 atoms): 314 to 456 s each on 16 vCPUs (AMD EPYC, Intel Xeon).", "r²SCAN optical spectrum in VASP, 4 runs (98 to 101 atoms): 1,057 to 1,265 s each on 16 vCPUs (AMD EPYC, Intel Xeon)."]}